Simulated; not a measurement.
{"formula": "CaAcPH2", "space_group": "Cmcm", "property": "refractive index and optical absorption", "method": {"name": "r²SCAN by independent particles, moved to HSE06's gap, without excitons, local fields, phonons or spin–orbit coupling", "program": "dft", "known_error": "In our tests on 54 crystals with direct gaps over 1.2 eV, it missed the refractive index measured below the gap by 3% on average, while Abbe numbers were about a quarter too high, and absorption near the edge was often only half the measured."}, "notes": ["The onsets share the error of HSE06's gap. In our tests on 150 semiconductors to which it gave 1 to 4 eV, HSE06 missed the measured gap by 0.3 eV on average, and was up to about 1 eV too narrow in ionic ones.", "Coordinates of k are in the reciprocal axes of the conventional cell."], "caution": "Some of these results are doubtful; see the notes after them.", "values": {"refractive_index_at_long_wavelengths": 2.8, "electronic_permittivity": 7.85, "refractive_index_at_589_nm": 3.3, "refractive_index_at_589_nm_by_polarisation": {"along a": 3.31, "along b": 3.41, "along c": 3.21}, "birefringence_at_long_wavelengths": 0.107, "birefringence_at_589_nm": 0.201, "abbe_number": null, "onset_of_direct_absorption_at_1_per_μm_eV": 1.72, "onset_above_band_gap_eV": 0.43, "onset_of_direct_absorption_at_10_per_μm_eV": 2.42, "direct_absorption_at_589_nm_per_μm": 5.3, "efficiency_of_an_ideal_solar_cell_0.5_μm_thick_by_direct_absorption_percent": 23.1}, "structure": {"cell": {"a": 4.113, "b": 12.03, "c": 7.648}, "sites": [["Ca", "4a", 0, 0, 0], ["Ac", "4c", 0, 0.2646, 0.25], ["P", "4c", 0, 0.5622, 0.25], ["H", "8f", 0, 0.1848, 0.5677]], "relaxed_in": "r²SCAN", "starting_structure": "a calculated one from the Alexandria database"}, "ground_state": {"method": "r²SCAN", "program": "dft", "energy_above_hull_meV_per_atom": 21, "magnetic_order": "none"}, "notes_on_the_results": {"notes": ["Every transition is moved up by 0.32 eV, which makes the least direct gap 1.46 eV, as in HSE06. The band gap in HSE06 is 1.29 eV, and without phonons nothing is absorbed between the two.", "The transition across r²SCAN's least direct gap, at the zone-boundary point k = (0, 1, 0), is allowed: its Kane energy 2|p|²/m is 1.40 eV, as a mean over polarisations (0.00 along a, 0.00 along b and 4.2 along c).", "Some polarisation reaches 1 per μm at 1.48 eV, and at 2.01 eV all of them do, a spread of 0.52 eV. By axis, it is first reached at 2.01 eV along a, 1.97 eV along b and 1.48 eV along c.", "Up to 8 eV, the mean ε₂, smoothed by 0.1 eV, has peaks of 9.1 at 3.0 eV, 9.8 at 4.0 eV and 5.9 at 6.6 eV.", "Light of 589 nm lies above the direct gap, so the index there is the real part of a complex one, which we haven't tested and which can change fast with the wavelength. The mean index rises by 0.3850 from 656 to 486 nm, for an Abbe number of 6.0, which doesn't count, since the crystal absorbs at or near those wavelengths.", "Sunlight (AM1.5G) offers 36.0 mA/cm² above the band gap of 1.29 eV, of which a film 500 nm thick on a mirror, with no reflection at its front, absorbs 25.4 by direct transitions. With only the radiative loss of a perfect absorber with that gap, a film's efficiency would be 23.1%.", "The remaining notes are on the crystal's structure and ground state.", "At its size, the gap in r²SCAN is typically 20 to 40% too narrow, by our tests, and can be under half the real one."]}, "run_times": {"this_property": ["HSE06 single point with band energies (10 atoms, 96 k-points, bands at 1 k-point): 38 s on 16 vCPUs (Intel Xeon).", "r²SCAN single point with independent-particle optics, 2 runs (10 atoms, 96 k-points): 28 s (1 k-point for the optics, 49 empty bands) and 3.4 min (72 empty bands, k·p interpolation between the k-points) on 4 vCPUs (Intel Xeon).", "Together these used 26 vCPU-minutes."]}}